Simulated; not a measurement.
{"formula": "BaCeGeO5", "space_group": "C2/c", "property": "spin–orbit splittings at the band edges", "method": {"name": "r²SCAN with spin–orbit coupling", "program": "dft", "known_error": "In our tests on 11 semiconductors with no atom heavier than tellurium, r²SCAN's split-off energies were typically 5% under the measured ones (in Carrier and Wei, arXiv:cond-mat/0403409), while its gaps are usually too narrow, and its spin splittings have had only one test against measurement (Sakano et al., arXiv:1205.3005)."}, "notes": ["The bands, and so the gap, were made self-consistent with spin–orbit coupling, with no atom moved.", "The crystal has an inversion, which with time reversal keeps every level twofold, so no band's spins are split.", "Coordinates of k are in the reciprocal axes of the conventional cell.", "The remaining notes are on the crystal's structure and ground state.", "The gap in r²SCAN is typically 20 to 30% too narrow, by our tests."], "structure": {"cell": {"a": 7.278, "b": 9.985, "c": 7.825, "beta": 111.59}, "sites": [["Ba", "4e", 0, 0.338, 0.25], ["Ce", "4a", 0, 0, 0], ["Ge", "4e", 0, 0.6838, 0.25], ["O", "4e", 0, 0.0786, 0.25], ["O", "8f", 0.1001, 0.2135, 0.6214], ["O", "8f", 0.1761, 0.4244, 0.905]], "relaxed_in": "r²SCAN", "starting_structure": "a calculated one from the Alexandria database"}, "values": {"r²SCAN_gap_without_the_coupling_eV": 2.49, "r²SCAN_gap_with_the_coupling_eV": 2.37, "valence_top_at": "Γ", "conduction_bottom_at": "zone-boundary point k = (0, 1, 0)", "valence_spin_splitting_meV": 0, "valence_spin_splitting_coefficient_α_eV_Å": 0, "conduction_spin_splitting_meV": 0, "conduction_spin_splitting_coefficient_α_eV_Å": 0}, "ground_state": {"method": "r²SCAN", "program": "dft", "energy_above_hull_meV_per_atom": 62, "magnetic_order": "none"}, "notes_on_the_results": {"notes": ["Without the coupling, neither edge is a threefold level that lies clear of the other bands, so no split-off energy is given."]}, "run_times": {"this_property": ["r²SCAN+SOC single point with band energies (16 atoms, 45 k-points, with a search for the band edges over many further k-points): 27 s on 16 vCPUs (Intel Xeon)."]}}